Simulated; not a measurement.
{"formula": "AuCl", "space_group": "P4_2/ncm", "property": "orbital make-up of the electronic states", "method": {"name": "r²SCAN+rVV10, with Löwdin's projections of the states", "program": "our DFT code", "known_error": "In our tests on 61 crystals, our DFT code and VASP agreed within 0.05 eV on a centre and 1 point on a share nine times in ten, but another choice of orbitals often changes a share by 10 to 60% of itself, and typically moves a centre by 0.1 eV, or by 0.3 for an early metal's d and 0.7 for a metal's p."}, "notes": ["Our DFT code projects the states on free atoms' orbitals, made orthogonal by Löwdin's method, and our own script averages over energy, so counts and shares are approximate.", "A shell's centre is the mean energy of the middle 80% of its filled states, over all its element's atoms, and its marks are the means around their 10% and 90% points. Its count includes its share of the bonds, so a formally empty shell has one too.", "Energies are from the valence-band top, and states are counted down to −12 eV, or −17 for Cl 3p. A shell may have gaps between its marks, so its centre is a mean and needn't be a level. Weight in a distant band can pull a mark far out, and the centre too.", "The shares of the highest filled and the lowest empty state are means over any states that are degenerate with them. Those within 0.3 eV can differ, since a flatter band nearby can outweigh that state.", "These states are calculated without spin–orbit coupling, which would split Au 5d.", "The remaining notes are on the crystal's structure and ground state.", "In our tests on compounds of Rh, Ir, Pd, Pt or Au with oxygen or a halogen, the gap in r²SCAN+rVV10 was typically 30 to 50% narrower than HSE06's, which may itself be too wide."], "caution": "Some of these results are doubtful; see the notes after them.", "values": {"filled_shells": {"Au 5d": {"electrons_per_atom": 9.6, "centre_eV": -3.22, "lower_mark_eV": -5.5, "upper_mark_eV": -1.5}, "Cl 3p": {"electrons_per_atom": 5.3, "centre_eV": -4.18, "lower_mark_eV": -6.6, "upper_mark_eV": -1.5}}, "shares_within_0.3_eV_of_the_valence_band_top_percent": {"Au 5d": 61, "Cl 3p": 29, "the rest": 10}, "shares_within_0.3_eV_of_the_conduction_band_bottom_percent": {"Cl 3p": 32, "Au 5d": 24, "the rest": 44}, "shares_of_the_highest_filled_state_percent": {"Au 5d": 55, "Cl 3p": 41, "the rest": 4}, "shares_of_the_lowest_empty_state_percent": {"Cl 3p": 30, "Au 5d": 26, "the rest": 44}}, "structure": {"origin_choice": 2, "cell": {"a": 4.225, "c": 10.873}, "sites": [["Au", "4c", 0, 0, 0.5], ["Cl", "4e", 0.25, 0.25, 0.1649]], "relaxed_in": "r²SCAN+rVV10", "starting_structure": "a calculated one from the Alexandria database"}, "ground_state": {"method": "r²SCAN+rVV10", "program": "our DFT code", "energy_above_hull_meV_per_atom": 18, "magnetic_order": "none"}, "notes_on_the_results": {"notes": ["The rest of the states lies in shells that aren't named, such as most elements' outer s, or in no orbital, as between the atoms. At the conduction-band bottom it is so large that the named shells are a poor description. Most metals' empty p shells aren't projected on, so their neighbours' counts and shares take in part of that weight.", "The remaining notes are on the crystal's structure and ground state.", "Another structure of this formula, one from the Materials Project in space group I4_1/amd, lies 9 meV per atom below the crystal."]}, "run_times": {"this_property": ["Our DFT code, r²SCAN+rVV10 single point with density of states (8 atoms, 108 k-points, 845-point k-mesh for the density of states): 10 s on 16 vCPUs (Intel Xeon)."]}}